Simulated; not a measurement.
{"formula": "EuCuOSe", "space_group": "P4/nmm", "property": "plasma frequency and Fermi velocity", "method": {"name": "r²SCAN", "program": "The DFT code and BoltzTraP2 26.3.1", "known_error": "In our tests on 28 metals, its plasma frequencies missed the measured ones by 13% in the median and were mostly too high, most of all in the magnets Fe and FeSn, at 1.7 and 2.6 times the measured."}, "notes": ["BoltzTraP2 interpolated the bands from 360 irreducible k-points. The sums over the Fermi surface are at 300 K, without spin–orbit coupling. The plasma frequency is Drude's, unscreened. All electrons are taken to have one mean free path λ, which isn't calculated. Correlations that make electrons heavier are left out.", "r²SCAN puts europium's filled 4f states too high, so the real crystal may be a semiconductor, with no Fermi surface.", "These are the figures of the magnetic order that is given, and can change much with that order.", "The remaining notes are on the crystal's structure and ground state.", "r²SCAN can make the volume of a compound of divalent Eu 5% too small. It also binds trivalent Eu too weakly, by about 0.6 eV for each Eu atom beyond its usual error, in our test against measurement.", "r²SCAN can choose the wrong magnetic order in a metal."], "caution": "The crystal's structure or ground state is in some doubt; see the notes after the results.", "values": {"plasma_frequency_eV": 1.39, "rms_fermi_velocity_1e5_m_per_s": 1.18, "resistivity_times_mean_free_path_1e-16_ohm_m2": 38.1, "lowest_plasma_frequency_eV": 0.81, "highest_plasma_frequency_eV": 1.6, "resistivity_times_mean_free_path_along_best_axis_1e-16_ohm_m2": 30.4, "resistivity_times_mean_free_path_along_worst_axis_1e-16_ohm_m2": 77.3, "spin_polarisation_of_current_percent": -14}, "structure": {"origin_choice": 2, "cell": {"a": 3.964, "c": 8.943}, "sites": [["Eu", "2c", 0.25, 0.25, 0.3719], ["Cu", "2a", 0.75, 0.25, 0], ["O", "2b", 0.75, 0.25, 0.5], ["Se", "2c", 0.25, 0.25, 0.8338]], "relaxed_in": "r²SCAN", "starting_structure": "a calculated one from the Materials Project"}, "ground_state": {"method": "r²SCAN", "program": "dft", "energy_above_hull_meV_per_atom": 0, "magnetic_order": "ferromagnetic", "kind_of_order_is_decided_in_this_method": false}, "notes_on_the_results": {"notes": ["The plasma frequency is 1.60 eV in the ab plane and 0.81 along c, with a root mean square of 1.39.", "The resistivity times λ is 30.4 × 10⁻¹⁶ Ω m² in the ab plane and 77.3 along c, with a harmonic mean of 38.1.", "The mean plasma frequency is 0.91 eV for the majority spin and 1.05 eV for the minority spin, which add in squares. In these sums the two spins have 0.81 and 0.13 states per eV and atom, with root-mean-square velocities of 0.83 and 2.36 × 10⁵ m/s. With one relaxation time, the current's spin polarisation is 14%, in favour of the minority spin.", "The remaining notes are on the crystal's structure and ground state.", "Its Eu has a moment of about 6 μB, which marks it as trivalent, or nearly so. The real trivalent ion has no moment in its ground state, since its orbital moment, which is left out here, cancels its spin. r²SCAN also puts its one empty majority-spin 4f level at or just above the Fermi level, which closes any real gap or makes it far too narrow.", "The magnetic order is undecided, since the lowest states are too close to rank with confidence.", "r²SCAN puts europium's filled 4f states too high, which often closes a gap, and then makes its magnetic order unreliable. In that functional the crystal's electrons nearly fill whole bands, so the real one may well be a semiconductor."]}, "run_times": {"this_property": ["r²SCAN single point with band energies, 5 runs (8 atoms, 648 k-points, spin-polarised): from 14 s (bands at 72 k-points) to 28 s (bands at 320 k-points) on 16 vCPUs (AMD EPYC), summing to 1.8 min.", "BoltzTraP2, band interpolation and Boltzmann transport, 3 runs (8 atoms, 10 bands): from 3 s (72 irreducible k-points) to 5 s (360 irreducible k-points) on 4 vCPUs, summing to 11 s.", "Together these used 29 vCPU-minutes."]}}